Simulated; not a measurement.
{"step": "SiH3N(CH3)2* → SiH2N(CH3)2* + H*", "face": "HfSi(210)", "about": "Part of a network of reactions for the thermal atomic layer deposition of HfSi on itself. The slab was cut from the crystal at rev-vdW-DF2's lattice (a = 6.878, b = 3.778, c = 5.234 Å), and is 6.0 Å thick, with its lowest 42% of atoms held and Si outermost. In rev-vdW-DF2 it had the lowest surface energy of 39 endings of 9 low-index faces that aren't polar, each in its smallest cell, at chemical potentials midway between those of the film's equilibria with its two neighbouring solids. In rev-vdW-DF2's tests of this slab with Cl, CO and an adatom, a finer k-mesh than the energies' moved an energy of adsorption by up to 0.004 eV (0.2%), a wider cell (where the site was the same) by 0.009 eV (0.5%), and more held layers by 0.07 eV (4.1%), where the percentages are of those energies' mean size.", "method": "Plane-wave PAW DFT in our DFT code. rev-vdW-DF2 made the structures and vibrations, from starts that learned potentials proposed, and r²SCAN+rVV10, optB88-vdW and RPBE are single points on those structures. optB88-vdW is close kin to rev-vdW-DF2, so their agreement shows little, and RPBE has no dispersion, so it binds large fragments too weakly. A star marks what is adsorbed. Each fragment is alone in its cell on a clean face, where a film that grows is crowded and rough. Energies are electronic, with no zero-point energy unless they say so. The slab is Hf24Si24, with its lowest 20 atoms held, in a cell of 1.07 nm² by 22.5 Å, with a dipole correction. Its k-mesh is 2×2 shifted for structures and 3×3 for energies, which are extrapolated from a Gaussian smearing of 0.2 eV. Each energy had a search for lower electronic states. rev-vdW-DF2's also tested for a magnet, and the other methods have spin only where it found one. Wavenumbers are with the slab held still, so by the reduced mass the stretch of a bond to one of its atoms is too low, by up to about half where that atom is much the lighter. Reactants and products are each at their lowest found, and apart, from runs that aren't among those timed here. For a metal complex that any cycle doses, a whole silane, H2, O2, O3 and N2O, that is only among the forms in which it lands from the gas. Free molecules and solids were relaxed in rev-vdW-DF2 too, in cells and meshes of their own, and each method has one cutoff for them and the slab. Atoms count as bonded within 1.22 times the sum of their covalent radii plus 0.1 Å, and hollows of different stacking aren't told apart.", "search": "The learned potential PET-MAD began 18 scans and 40 guesses with the bonds half made, and refined the lowest, which it also tried at 24 other places. Another learned potential climbed from 32 copies of the lowest tops. DFT tried 3 of the lowest paths, and a lower one may exist. Moves between sites and conformers are taken to be faster than the step. One calculator jumped between all these structures, which is the likely cause of any warning on its trajectory's energy.", "known_errors": ["Against 15 barriers of small molecules on Ru, Rh, Ir and NiAl, derived from measurements (three are those of functionals that match molecular beams, one of them RPBE), the mean absolute error was 0.41 eV (46% of the mean size) in rev-vdW-DF2, 0.50 (55%) in r²SCAN+rVV10, 0.35 (39%) in optB88-vdW and 0.16 (18%) in RPBE. On average rev-vdW-DF2 put the 7 from the gas 0.56 eV (77%) too low, the 5 splittings on the surface 0.29 eV (31%) too low and the 3 recombinations 0.28 eV (22%) too high. In rev-vdW-DF2, 29 differences between them of over 0.2 eV (0.87 on average) were 58% off, and 86% had the right sign. So rev-vdW-DF2 missed our pass mark (0.2 eV and 25%, with differences under 50% off and 85% right in sign). RPBE met it. Trends between faces are barely tested. No measured case had a halogen, a precursor or a large ligand, or was on Mo or a silicide.", "A random 162 steps were searched again on PET-MAD alone, about three times as hard and from another seed. In rev-vdW-DF2 its top was over 0.1 eV lower (about 14% of a typical barrier) in 24, and that much higher in 11. Only 10 of the lower ones were converged saddles that lead to the products, and those were at most 0.5 eV lower.", "As a test of the program alone, VASP made r²SCAN+rVV10 single points on the same structures for 1099 steps of smaller fragments without spin. Its barriers differed from our DFT code's by a mean 0.004 eV (0.6% of their mean size), and by at most 0.03."], "outcome": "The top is a saddle that was converged on DFT's forces, with a negative curvature along its mode. DFT relaxations from its two sides gave the structures before and after it. Those could stop at 0.05 eV/Å, so either may be a shelf and no true minimum.", "top_above_the_reactants_eV": {"rev-vdW-DF2": 0.1, "r²SCAN+rVV10": 0.13, "optB88-vdW": 0.12, "RPBE": 0.12, "range": "0.03 eV, 26% of their mean size (0.03 eV without RPBE)"}, "top_above_the_free_molecule_eV": {"rev-vdW-DF2": -1.69, "r²SCAN+rVV10": -1.77, "optB88-vdW": -1.65, "RPBE": -0.49, "range": "1.28 eV, 91% of their mean size (0.12 eV without RPBE)", "signs": "agree"}, "reaction_energy_eV": {"rev-vdW-DF2": -0.23, "r²SCAN+rVV10": -0.25, "optB88-vdW": -0.17, "RPBE": -0.15, "range": "0.10 eV, 50% of their mean size (0.08 eV without RPBE)", "signs": "agree"}, "rates": {"about": "By transition-state theory, at kT/h over the highest in free energy of the top and the two sides, with no tunnelling, diffusion or count of equivalent paths. Where two fragments meet, a constant is per site, and is to be multiplied by both coverages. The adsorbate's atoms vibrate harmonically on a rigid slab, with imaginary modes and those under 50 cm⁻¹ raised to that, which understates the entropy of what is loosely bound.", "°C": [200, 300, 400], "forward": {"rev-vdW-DF2_zero_point_change_to_the_top_eV": -0.08, "rev-vdW-DF2_prefactor_over_the_top_at_300_°C_per_s": "1.0e+13", "log10_rate_constant_per_s": {"rev-vdW-DF2": [12.8, 12.9, 12.9], "r²SCAN+rVV10": [12.4, 12.6, 12.7], "optB88-vdW": [12.6, 12.7, 12.8], "RPBE": [12.6, 12.7, 12.8], "range": [0.4, 0.3, 0.2], "range_without_RPBE": [0.4, 0.3, 0.2]}}, "backward": {"rev-vdW-DF2_zero_point_change_to_the_top_eV": -0.03, "rev-vdW-DF2_prefactor_over_the_top_at_300_°C_per_s": "1.2e+13", "log10_rate_constant_per_s": {"rev-vdW-DF2": [9.8, 10.4, 10.9], "r²SCAN+rVV10": [9.2, 9.9, 10.5], "optB88-vdW": [10.2, 10.8, 11.2], "RPBE": [10.5, 11.0, 11.4], "range": [1.3, 1.1, 0.9], "range_without_RPBE": [1.0, 0.9, 0.7]}}, "from_the_gas": {"about": "Of an ideal gas that is trapped at every collision, and then either leaves or takes this step, on 15 sites a nm².", "collisions_per_site_and_s_at_10_Pa": [9300.0, 8500.0, 7800.0], "log10_chance_per_collision": {"rev-vdW-DF2": [0.0, 0.0, 0.0], "r²SCAN+rVV10": [0.0, 0.0, 0.0], "optB88-vdW": [0.0, 0.0, 0.0], "RPBE": [-0.5, -1.2, -1.7], "range": [0.5, 1.2, 1.7], "range_without_RPBE": [0.0, 0.0, 0.0]}}}, "in_rev-vdW-DF2": {"apart": {"SiH3N(CH3)2*": "N to 1 Hf; Si to 2 Hf; H to 1 Hf", "SiH2N(CH3)2*": "N to 1 Hf; Si to 2 Hf and 1 Si; H to 1 Hf", "H*": "H to 2 Hf"}, "along_the_path": {"before": {"eV_against_the_top_on_the_structures_mesh": -0.09, "parting_Si10–H12_Å": 1.67, "bonded": "N to 1 Hf; Si to 2 Hf; H to 1 Hf"}, "top": {"eV_against_the_top_on_the_structures_mesh": 0.0, "parting_Si10–H12_Å": 2.04, "bonded": "N to 1 Hf; Si to 2 Hf and 1 Si; H to 1 Hf"}, "after": {"eV_against_the_top_on_the_structures_mesh": -0.13, "parting_Si10–H12_Å": 2.85, "bonded": "N to 1 Hf; Si to 2 Hf; H to 2 Hf"}}, "at_the_top": {"bonds_to_the_slab_Å": {"N5–Hf(s)": [2.29], "Si10–Hf(s)": [2.75, 3.01], "Si10–Si(s)": [2.9], "H12–Hf(s)": [1.96]}, "own_bonds_Å": {"C1–N5": 1.48, "N5–C6": 1.49, "N5–Si10": 1.9, "Si10–H11": 1.5, "Si10–H13": 1.51}, "bader_charge_e": -0.76, "bader_charges_e": {"C1": 0.29, "N5": -1.38, "C6": 0.29, "Si10": 1.74}, "work_function_eV": {"clean": 4.4, "with_it": 4.03}, "d_band_centre_of_the_bonded_atoms_when_clean_eV": 1.42, "largest_move_of_a_slab_atom_Å": 0.23, "wavenumbers_cm-1": "533i 74 95 113 174 200 230 251 291 312 352 423 462 511 582 755 820 887 894 1011 1078 1096 1136 1204 1370 1385 1411 1425 1432 1442 1449 2029 2089 2900 2904 2965 2970 3019 3024", "structure_Å": "C1 0.00 0.00 2.82; H2 1.02 0.01 2.42; H3 0.03 0.34 3.87; H4 -0.38 -1.03 2.80; N5 -0.89 0.88 2.02; C6 -2.22 0.91 2.67; H7 -2.66 -0.11 2.66; H8 -2.13 1.25 3.72; H9 -2.90 1.58 2.14; Si10 -0.21 2.63 1.74; H11 1.04 2.58 2.58; H12 0.65 4.25 0.84; H13 -1.22 3.41 2.55; Hf(s) -0.84 0.44 -0.22; Hf(s) -0.18 3.63 -0.82; Si(s) 1.68 1.42 -0.10"}}, "run_times": ["a search for a fragment's poses with the learned potential PET-MAD (61 atoms): 796 s on 16 vCPUs (Intel Xeon).", "a search for a step's saddles with the learned potential PET-MAD (61 atoms): 484 s on 16 vCPUs (AMD EPYC).", "rev-vdW-DF2 search for a saddle and its ends in our DFT code, with the learned potential PET-MAD choosing the steps (61 atoms): 518 s on 16 vCPUs (AMD EPYC).", "rev-vdW-DF2 relaxation of a slab in our DFT code (48 atoms): 69 s on 16 vCPUs (Intel Xeon).", "rev-vdW-DF2 single point on a slab in our DFT code, with a search for lower electronic states, 3 runs (48 to 61 atoms): 25 to 314 s each on 16 vCPUs (AMD EPYC, Intel Xeon).", "r²SCAN+rVV10 single point on a slab in our DFT code, with a search for lower electronic states, 2 runs (48 to 61 atoms): 90 to 146 s each on 16 vCPUs (AMD EPYC, Intel Xeon).", "optB88-vdW single point on a slab in our DFT code, with a search for lower electronic states, 2 runs (48 to 61 atoms): 50 to 70 s each on 16 vCPUs (AMD EPYC, Intel Xeon).", "RPBE single point on a slab in our DFT code, with a search for lower electronic states, 2 runs (48 to 61 atoms): 24 to 31 s each on 16 vCPUs (AMD EPYC).", "searches for saddles and their ends with a learned potential, and not DFT (61 atoms): 18 s on one shared H100.", "rev-vdW-DF2 force constants of an adsorbate by finite differences in our DFT code, 3 runs (61 atoms): 534 to 1,938 s each on 16 vCPUs (Intel Xeon)."]}